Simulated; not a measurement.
{"material": "amorphous Hf₆₀La₂₆Ti₁₄ oxide", "family": "amorphous high-κ oxides", "design": {"base": "Hf", "second": "Ti", "second_percent": 14, "third": "La", "third_percent": 26, "fourth": null, "fourth_percent": 0, "nitrogen": 0}, "nominal_atomic_percent": {"Hf": 20.91, "La": 9.06, "O": 65.16, "Ti": 4.88}, "method": "The learned potential PET-MAD-S 1.6 cooled 6 melts of about 100 atoms (starting temperature 4100 to 4500 K) at 91 to 99 K/ps, with its pressure corrected to DFT's, to 45% of their starting temperature, and then to 300 K in a few ps. r²SCAN+rVV10 then relaxed each glass's atoms and volume at 0 K. Springs kept the hot anions from pairing. So fast a quench leaves more disorder than a real glass has, and the composition may really crystallise or unmix. VASP then calculated the cells in r²SCAN+rVV10 at one k-point, without spin. A cell counts as relaxed if no force is over 0.15 eV/Å. A learned potential proposes how the ions follow a strain or a field, and directions in which it slides are pinned. That can leave one cell's modulus a fifth too high. The moduli are Voigt's averages, an upper bound. Neighbours are counted within 1.32 times the cation's usual distance to its three nearest anions, and their means are over the cations. The mean bond length averages each kind of bond's median. The formation energy is from the elements' crystals and molecules, whose runs had their own cutoff and k-meshes, with no correction. The electrons' responses are plain r²SCAN's. The spectrum is of independent electrons on a finer mesh, with the empty bands raised by HSE06's shift. Tauc's line is fitted where α is 30,000 to 200,000 per cm, and no gap is given where it ends well below the cells' lowest transitions. The index is at 633 nm, from ε∞ in a finite field, with that spectrum's dispersion.", "check_against_measurements": {"summary": "Against measurements on dense films and bulk glasses of oxides and oxynitrides, this method's mean error, and its root-mean-square error in a change, were: density 1% low and 5% (45 cases); Young's modulus 18% low and 21% (29 cases); index 1% high and 3% (34 cases); dielectric constant κ 3% low and 37% (76 cases); Tauc gap 13% low and 23% (31 cases, and 1 with no value). Over amorphous materials of all sorts, they were 1% high and 2% for 50 bond lengths, and 1% high and 13% for 53 coordination numbers. No formation energy or thermal conductivity was compared.", "properties": {"density": {"bar": "met", "least_change_taken_as_resolved": "12%"}, "Young's modulus": {"bar": "missed, with an error in a change of 21% (23% among films), against a bar of 11% and 64% for predicting no change", "least_change_taken_as_resolved": "26%"}, "refractive index": {"bar": "missed, with an error in a change of 4.1% among films, against a bar of 3.5% and 19% for predicting no change", "least_change_taken_as_resolved": "7%"}, "dielectric constant κ": {"bar": "missed, with an error in a change of 37% (45% among films), against a bar of 15% and 90% for predicting no change", "least_change_taken_as_resolved": "57%"}, "Tauc gap": {"bar": "missed, with an error in a change of 23%, against a bar of 9% and 39% for predicting no change", "least_change_taken_as_resolved": "26%"}, "mean bond length": {"bar": "missed, with an error in a change of 2.7% among films, against a bar of 2% and 22% for predicting no change", "least_change_taken_as_resolved": "4%"}, "mean coordination number": {"bar": "missed, with an error in a change of 13% (15% among films), against a bar of 10% and 69% for predicting no change", "least_change_taken_as_resolved": "17%"}}}, "density_g_per_cm3": {"mean": 7.857, "standard_error": 0.052, "cells": 6}, "youngs_modulus_gpa": {"mean": 123.584, "standard_error": 6.468, "cells": 6}, "refractive_index": {"mean": 2.118, "standard_error": 0.006, "cells": 4}, "static_dielectric_constant": {"mean": 22.159, "standard_error": 1.028, "cells": 4}, "tauc_gap_ev": {"mean": 4.451, "standard_error": 0.082, "cells": 4}, "mean_coordination": {"mean": 6.471, "standard_error": 0.045, "cells": 6}, "mean_bond_length_angstrom": {"mean": 2.204, "standard_error": 0.009, "cells": 6}, "formation_energy_ev_per_atom": {"mean": -3.704, "standard_error": 0.005, "cells": 6}, "reuss_lower_bound_on_youngs_modulus_gpa": 107.461, "neighbours": {"Hf": {"O": {"number": 6.262, "median_distance_angstrom": 2.1}}, "La": {"O": {"number": 7.556, "median_distance_angstrom": 2.518}}, "O": {"Hf": {"number": 2.008, "median_distance_angstrom": 2.1}, "La": {"number": 1.038, "median_distance_angstrom": 2.518}, "Ti": {"number": 0.412, "median_distance_angstrom": 1.926}}, "Ti": {"O": {"number": 5.4, "median_distance_angstrom": 1.926}}}, "spectrum": {"note": "Near and below the gap it includes the defect states that so fast a quench leaves.", "photon_energy_ev": [3.5, 4.0, 4.5, 5.0, 5.5, 6.0, 6.5, 7.0, 7.5], "epsilon_2": [0.0, 0.0, 0.015, 0.246, 1.009, 1.637, 2.269, 3.285, 4.421]}, "notes_on_the_results": {"remarks": ["HSE06's highest filled and lowest empty levels at Γ, which may be a defect's, lie 4.41, 4.39, 4.65, 4.63 eV apart in the cells. It puts the six levels on each side of the gap 1.22 eV further apart, on average, than r²SCAN does.", "Tauc's line is fitted to the cells' mean r²SCAN spectrum of independent electrons, raised by that much, where α is 30,000 to 200,000 cm⁻¹. α first reaches 10,000 cm⁻¹ at 4.80 eV and 100,000 cm⁻¹ at 5.45 eV.", "The cells' own indices are 2.123, 2.129, 2.100, 2.118, and those cells' mean density is 7.899 g/cm³."]}, "run_times": ["melt and quench on the learned potential PET-MAD-S 1.6 (with VASP's single points, to correct its pressure), 6 runs (98 to 103 atoms): 4,089 to 4,927 s each on 4 vCPUs (Intel Xeon).", "r²SCAN+rVV10 relaxation in VASP, 6 runs (98 to 103 atoms): 682 to 13,172 s each on 16 vCPUs (AMD EPYC, Intel Xeon).", "r²SCAN response to a field in VASP, 4 runs (98 to 103 atoms): 2,029 to 3,817 s each on 16 vCPUs (AMD EPYC, Intel Xeon).", "r²SCAN+rVV10 force constants in VASP, 4 runs (98 to 103 atoms): 1,199 to 1,905 s each on 16 vCPUs (AMD EPYC, Intel Xeon).", "r²SCAN+rVV10 elastic constants in VASP, 6 runs (98 to 103 atoms): 1,280 to 4,667 s each on 16 vCPUs (AMD EPYC, Intel Xeon).", "HSE06 levels in VASP, 4 runs (98 to 103 atoms): 344 to 470 s each on 16 vCPUs (AMD EPYC, Intel Xeon).", "r²SCAN optical spectrum in VASP, 4 runs (98 to 103 atoms): 950 to 1,236 s each on 16 vCPUs (AMD EPYC)."]}